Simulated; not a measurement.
{"material": "AlN with Sc on 33.3% of the cation sites, with the dopants filling adjacent basal planes in turn, stress-free", "wanted": "its permittivity, stiffness and piezoelectric constants", "series": ["AlN with 16 Sc on cation sites, in a cell of 48 formula units, stress-free: the dopants' arrangement changes", "AlN with n Sc on cation sites, in a cell of 48 formula units, with the dopants filling adjacent basal planes in turn, stress-free: the number n changes"], "method": "Plane-wave PAW DFT in our DFT code, at 0 K, in a neutral periodic cell of 48 formula units, Al32Sc16N48, with a smooth cutoff centred at 570 eV (510 in HSE06). Structures were searched with the learned potential PET-MAD, and relaxed on the forces of r²SCAN+rVV10. The cell's a and c are relaxed, and it keeps its hexagonal shape. Values in r²SCAN, PBEsol, LDA and HSE06 are each relaxed again in that functional, on its own lattice. Gaps are between the last filled and the first empty level on four k-points that include Γ, after a search for lower electronic states. Optical permittivities and Born charges are by perturbation theory, on k-points that our DFT code refines. The ions' harmonic response, the stiffness and the Berry phases are by finite differences on the k-point (¼, ¼, ¼), and in HSE06 on those four points.", "definitions": "Permittivities are relative and at fixed strain, stiffnesses are at fixed field, and piezoelectric constants are the proper ones. All are those of one domain, with no part from moving walls, hopping defects or a change of phase. Axis 3 is c, from a cation to the anion that it bonds along c, and the tensors are averaged about it. d33f = e33/C33 and e31f = e31 − e33·C13/C33 are a clamped film's, kt² = e33²/(e33² + ε₀·ε33·C33), and the sound speed is the longitudinal one at open circuit. The effective polar frequency is that at which one vibration with all the Born charges' strength would give the ions' part of the permittivity. The shifts are means along axis 3, for a field or a strain along it, and linearity is tested only there. Coordinations are Hoppe's effective ones.", "known_errors": ["Mean errors of r²SCAN+rVV10 against measurements at room temperature, with marks that were set beforehand: undoped wurtzites' stiffness, 5% on 15 values (mark 10%); undoped wurtzites' piezoelectric constants, 17% on 6 values (mark 20%); undoped wurtzites' static permittivity, 8% on 5 values (mark 15%); AlScN's stiffness, 5% on 14 values (mark 10%) and 8% on 6 changes with doping (mark 50%); AlScN's piezoelectric constants e, 10% on 11 values (mark 20%) and 22% on 2 changes with doping (mark 50%); AlScN's piezoelectric constants d, 13% on 7 values (mark 30%); d33 in wurtzite alloys other than AlScN, 57% on 4 values (mark 30%), which misses; their gain in d33, 37% on 6 changes with doping (mark 50%); AlN alloys' coupling, 36% on 7 values (mark 30%) and 65% on 2 changes with doping (mark 50%), which misses; AlN alloys' sound speed, 6% on 5 values (mark 7%) and 20% on 3 changes with doping (mark 50%); AlN alloys' static permittivity, 19% on 8 values (mark 20%); wurtzites' optical permittivity, 12% on 11 values (mark 10%) and 37% on 5 changes with doping (mark 50%), which misses.", "For AlN and its alloys alone, the sizes were off by these amounts: static permittivity −35 to +15% (9 values); constants e −13 to +24% (14 values); constants d −22 to +28% (9 values); coupling −4 to +94% (7 values); stiffness −16 to +14% (19 values); optical permittivity −6 to −3% (3 values).", "Most alloys' measured values are films' or resonators', and laboratories differ by up to about half, so that error may not all be the method's. Strained films, GaN's piezoelectric constants and hosts other than AlN, GaN and ZnO weren't checked against measurements.", "Against denser k-meshes, in three alloys, the semilocal permittivities, stiffnesses and e33 moved by 0.2% at most, and the shears' e by under 2%.", "In 8 polar cells VASP, along our DFT code's patterns of shifts, differed on average by 12.6% in the ions' part of ε33, 1.2% in e33 and 0.3% in C33.", "In 12 nitride alloys, the standard deviation between two or three quasi-random arrangements was 0 to 8% in e33, 1 to 12% in d33f and 0 to 5% in ε33."], "phases": {"wurtzite": {"static_permittivity_33": {"r²SCAN+rVV10": 10.97, "r²SCAN": 11.01, "PBEsol": 11.89, "LDA": 11.65, "HSE06": 10.82}, "static_permittivity_11": {"r²SCAN+rVV10": 9.71, "r²SCAN": 9.75, "PBEsol": 10.26, "LDA": 10.06, "HSE06": 9.5}, "optical_permittivity_33": {"r²SCAN+rVV10": 5.07, "r²SCAN": 5.05, "PBEsol": 5.56, "LDA": 5.51, "HSE06": 4.83}, "optical_permittivity_11": {"r²SCAN+rVV10": 5.07, "r²SCAN": 5.05, "PBEsol": 5.51, "LDA": 5.48, "HSE06": 4.81}, "e33_C_per_m2": {"r²SCAN+rVV10": 1.61, "r²SCAN": 1.55, "PBEsol": 1.73, "LDA": 1.82, "HSE06": 1.62}, "e31_C_per_m2": {"r²SCAN+rVV10": -0.52, "r²SCAN": -0.5, "PBEsol": -0.56, "LDA": -0.58, "HSE06": -0.53}, "e15_C_per_m2": {"r²SCAN+rVV10": -0.4, "r²SCAN": -0.38, "PBEsol": -0.38, "LDA": -0.4, "HSE06": -0.38}, "d33_pm_per_V": {"r²SCAN+rVV10": 9.6, "r²SCAN": 9.1, "PBEsol": 12.1, "LDA": 12.5, "HSE06": 9.7}, "d31_pm_per_V": {"r²SCAN+rVV10": -4.0, "r²SCAN": -3.7, "PBEsol": -4.9, "LDA": -5.1, "HSE06": -4.0}, "d15_pm_per_V": {"r²SCAN+rVV10": -5.6, "r²SCAN": -5.3, "PBEsol": -5.6, "LDA": -5.6, "HSE06": -5.1}, "d33f_pm_per_V": {"r²SCAN+rVV10": 5.95, "r²SCAN": 5.71, "PBEsol": 7.07, "LDA": 7.16, "HSE06": 6.03}, "e31f_C_per_m2": {"r²SCAN+rVV10": -1.27, "r²SCAN": -1.2, "PBEsol": -1.44, "LDA": -1.54, "HSE06": -1.28}, "thickness_coupling_kt2_percent": {"r²SCAN+rVV10": 9.0, "r²SCAN": 8.3, "PBEsol": 10.4, "LDA": 11.2, "HSE06": 9.2}, "C33_GPa": {"r²SCAN+rVV10": 270, "r²SCAN": 271, "PBEsol": 245, "LDA": 254, "HSE06": 269}, "C11_GPa": {"r²SCAN+rVV10": 314, "r²SCAN": 312, "PBEsol": 296, "LDA": 310, "HSE06": 316}, "C12_GPa": {"r²SCAN+rVV10": 127, "r²SCAN": 124, "PBEsol": 125, "LDA": 132, "HSE06": 127}, "C13_GPa": {"r²SCAN+rVV10": 126, "r²SCAN": 123, "PBEsol": 125, "LDA": 134, "HSE06": 126}, "C44_GPa": {"r²SCAN+rVV10": 71, "r²SCAN": 72, "PBEsol": 69, "LDA": 70, "HSE06": 75}, "sound_speed_along_c_km_per_s": {"r²SCAN+rVV10": 9.4, "r²SCAN": 9.4, "PBEsol": 9.03, "LDA": 9.12, "HSE06": 9.39}, "gap_eV": {"r²SCAN+rVV10": 3.51, "r²SCAN": 3.53, "PBEsol": 3.11, "LDA": 3.07, "HSE06": 4.44}, "lattice_constants_A": {"r²SCAN+rVV10": [3.231, 5.14], "r²SCAN": [3.235, 5.149], "PBEsol": [3.236, 5.127], "LDA": [3.21, 5.083], "HSE06": [3.234, 5.132]}, "what_explains_them_in_r²SCAN+rVV10": {"c_over_a": 1.591, "mean_u": 0.384, "least_and_most_buckling_of_a_column_A": [0.53, 0.68], "volume_per_cation_site_A3": 23.23, "density_g_per_cm3": 3.358, "by_element": {"Sc": {"coordination": 3.9, "bond_A": 2.04, "bader_charge_e": 1.85, "born_charge_11_33_e": [3.19, 2.81], "shift_against_N_pm_per_MV_per_cm": 0.28, "shift_against_N_pm_per_percent_of_strain": 1.29}, "Al": {"coordination": 4.0, "bond_A": 1.921, "bader_charge_e": 2.49, "born_charge_11_33_e": [2.58, 2.88], "shift_against_N_pm_per_MV_per_cm": 0.25, "shift_against_N_pm_per_percent_of_strain": 1.01}, "N": {"coordination": 3.9, "bond_A": 1.953, "bader_charge_e": -2.28, "born_charge_11_33_e": [-2.78, -2.86]}}, "largest_shear_stress_that_the_held_shape_leaves_GPa": 0.2, "effective_polar_frequency_11_33_per_cm": [604, 552], "ions'_part_of_the_permittivity_33": {"linear": 5.9, "between fields of ±1 MV/cm": 5.89}, "with_the_ions_clamped": {"e33_C_per_m2": -0.57, "C33_GPa": 372}, "ions'_part_of_e33_C_per_m2": {"linear": 2.18, "between strains of ±0.5%": 2.18}}}}, "changes": {"from": "AlN with Sc on 33.3% of the cation sites, stress-free", "the wurtzite phase's static permittivity along c": {"r²SCAN+rVV10": -1.96, "r²SCAN": -1.88, "PBEsol": -2.02, "LDA": -2.11, "HSE06": -1.96, "methods_agree_on_the_sign": "yes"}, "the wurtzite phase's e33, in C/m²": {"r²SCAN+rVV10": -0.91, "r²SCAN": -0.86, "PBEsol": -0.96, "LDA": -1.03, "HSE06": -0.91, "methods_agree_on_the_sign": "yes"}, "the wurtzite phase's d33 with its plane clamped, in pm/V": {"r²SCAN+rVV10": -6.11, "r²SCAN": -5.61, "PBEsol": -7.45, "LDA": -8.13, "HSE06": -6.14, "methods_agree_on_the_sign": "yes"}, "the wurtzite phase's thickness coupling kt², in %": {"r²SCAN+rVV10": -12.0, "r²SCAN": -11.0, "PBEsol": -13.6, "LDA": -15.2, "HSE06": -12.2, "methods_agree_on_the_sign": "yes"}, "the wurtzite phase's C33, in GPa": {"r²SCAN+rVV10": 61, "r²SCAN": 58, "PBEsol": 60, "LDA": 67, "HSE06": 61, "methods_agree_on_the_sign": "yes"}}, "r²SCAN+rVV10_structure_of_the_wurtzite_phase": {"cell_A": [[9.693, 0.0, 0.0], [0.0, 11.192, 0.0], [0.0, 0.0, 10.28]], "fractional_positions": {"Sc": "0.0000 0.9992 0.0012; 0.1665 0.2462 0.9931; 0.1671 0.4136 0.2573; 0.9999 0.5034 0.9880; 0.1650 0.7528 0.9951; 0.3334 0.0002 0.0005; 0.5000 0.2484 0.0007; 0.3354 0.4982 0.9885; 0.5000 0.7536 0.9868; 0.3336 0.6692 0.2571; 0.6666 0.0002 0.0005; 0.8335 0.2462 0.9931; 0.8327 0.4136 0.2573; 0.6645 0.4981 0.9885; 0.8350 0.7528 0.9951; 0.6666 0.6692 0.2570", "Al": "0.0001 0.1602 0.2626; 0.0000 0.9998 0.5016; 0.1665 0.2484 0.5054; 0.0000 0.1644 0.7404; 0.1665 0.4154 0.7400; 0.0000 0.6751 0.2603; 0.1653 0.9198 0.2639; 0.0000 0.5020 0.5075; 0.1659 0.7516 0.5044; 0.0000 0.6693 0.7399; 0.1667 0.9184 0.7404; 0.3328 0.1626 0.2637; 0.5000 0.4098 0.2607; 0.3330 0.0001 0.5015; 0.5000 0.2489 0.5003; 0.3345 0.1657 0.7405; 0.4999 0.4135 0.7397; 0.5001 0.9218 0.2630; 0.3346 0.4995 0.5077; 0.5000 0.7520 0.5092; 0.3321 0.6676 0.7400; 0.5000 0.9200 0.7402; 0.6673 0.1626 0.2637; 0.6671 0.0001 0.5015; 0.8336 0.2484 0.5054; 0.6655 0.1657 0.7405; 0.8334 0.4153 0.7400; 0.8348 0.9198 0.2639; 0.6654 0.4995 0.5077; 0.8341 0.7517 0.5044; 0.6679 0.6676 0.7400; 0.8333 0.9184 0.7404", "N": "0.0001 0.9989 0.2114; 0.1655 0.2346 0.2016; 0.0000 0.1670 0.4495; 0.1666 0.4170 0.4603; 0.0000 0.9996 0.6863; 0.1666 0.2483 0.6901; 0.0000 0.1627 0.9222; 0.1660 0.4141 0.9242; 0.9999 0.5154 0.1950; 0.1575 0.7600 0.2031; 0.0000 0.6676 0.4486; 0.1667 0.9169 0.4496; 0.0000 0.5017 0.6923; 0.1661 0.7517 0.6888; 0.0000 0.6709 0.9205; 0.1669 0.9196 0.9235; 0.3332 0.0000 0.2112; 0.5001 0.2440 0.2119; 0.3323 0.1668 0.4494; 0.5000 0.4166 0.4487; 0.3331 0.0004 0.6864; 0.5000 0.2487 0.6853; 0.3357 0.1652 0.9235; 0.4999 0.4112 0.9203; 0.3450 0.4921 0.1948; 0.5001 0.7663 0.1926; 0.3342 0.6669 0.4603; 0.5000 0.9164 0.4497; 0.3342 0.4994 0.6921; 0.5000 0.7520 0.6937; 0.3310 0.6676 0.9242; 0.5000 0.9221 0.9221; 0.6670 0.0000 0.2113; 0.8347 0.2346 0.2016; 0.6678 0.1668 0.4494; 0.8334 0.4170 0.4603; 0.6668 0.0004 0.6864; 0.8334 0.2483 0.6901; 0.6643 0.1652 0.9235; 0.8339 0.4141 0.9241; 0.6549 0.4921 0.1947; 0.8427 0.7601 0.2031; 0.6658 0.6669 0.4602; 0.8333 0.9170 0.4496; 0.6657 0.4994 0.6921; 0.8339 0.7517 0.6887; 0.6690 0.6676 0.9241; 0.8330 0.9196 0.9235"}}, "run_times": ["one phase's search with PET-MAD, and its r²SCAN+rVV10 relaxations in our DFT code, 2 runs (96 atoms): 121 to 160 s each on 8 vCPUs (AMD EPYC).", "r²SCAN+rVV10 relaxations and responses to fields and strains, for 1 phase, in our DFT code (96 atoms): 804 s on 16 vCPUs (AMD EPYC).", "the phases relaxed again in r²SCAN, in our DFT code, with steps from PET-MAD (96 atoms): 47 s on 8 vCPUs (AMD EPYC).", "r²SCAN relaxations and responses to fields and strains, for 1 phase, in our DFT code (96 atoms): 664 s on 16 vCPUs (AMD EPYC).", "the phases relaxed again in PBEsol, in our DFT code, with steps from PET-MAD (96 atoms): 39 s on 8 vCPUs (Intel Xeon).", "PBEsol relaxations and responses to fields and strains, for 1 phase, in our DFT code (96 atoms): 502 s on 16 vCPUs (AMD EPYC).", "the phases relaxed again in LDA, in our DFT code, with steps from PET-MAD (96 atoms): 40 s on 8 vCPUs (AMD EPYC).", "LDA relaxations and responses to fields and strains, for 1 phase, in our DFT code (96 atoms): 321 s on 16 vCPUs (AMD EPYC).", "HSE06 relaxations and responses to fields and strains, for 1 phase, in our DFT code (96 atoms): 150 s on one H200."]}